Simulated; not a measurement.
{"formula": "YAu2Zn3", "space_group": "P6/mmm", "property": "plasma frequency and Fermi velocity", "method": {"name": "r²SCAN", "program": "The DFT code and BoltzTraP2 26.3.1", "known_error": "In our tests on 28 metals, its plasma frequencies missed the measured ones by 13% in the median and were mostly too high, most of all in the magnets Fe and FeSn, at 1.7 and 2.6 times the measured."}, "notes": ["BoltzTraP2 interpolated the bands from 960 irreducible k-points. The sums over the Fermi surface are at 300 K, without spin–orbit coupling. The plasma frequency is Drude's, unscreened. All electrons are taken to have one mean free path λ, which isn't calculated. Correlations that make electrons heavier are left out."], "values": {"plasma_frequency_eV": 4.86, "rms_fermi_velocity_1e5_m_per_s": 6.27, "resistivity_times_mean_free_path_1e-16_ohm_m2": 16.2, "lowest_plasma_frequency_eV": 4.2, "highest_plasma_frequency_eV": 5.97, "resistivity_times_mean_free_path_along_best_axis_1e-16_ohm_m2": 12.5, "resistivity_times_mean_free_path_along_worst_axis_1e-16_ohm_m2": 19.1}, "structure": {"cell": {"a": 5.29, "c": 4.427}, "sites": [["Y", "1a", 0, 0, 0], ["Au", "2c", "1/3", "2/3", 0], ["Zn", "3g", 0.5, 0, 0.5]], "relaxed_in": "r²SCAN", "starting_structure": "a calculated one from the Open Quantum Materials Database"}, "ground_state": {"method": "r²SCAN", "program": "dft", "energy_above_hull_meV_per_atom": 0, "magnetic_order": "none"}, "notes_on_the_results": {"notes": ["The plasma frequency is 4.20 eV in the ab plane and 5.97 along c, with a root mean square of 4.86. On their own k-mesh, these sums have 0.41 states per eV and atom at the Fermi level.", "The resistivity times λ is 19.1 × 10⁻¹⁶ Ω m² in the ab plane and 12.5 along c, with a harmonic mean of 16.2."]}, "run_times": {"this_property": ["r²SCAN single point with band energies, 5 runs (6 atoms, 576 k-points): from 9 s (bands at 72 k-points) to 19 s (bands at 320 k-points) on 4 vCPUs (AMD EPYC), summing to 72 s.", "r²SCAN single point with band energies, 2 runs (6 atoms, 576 k-points): 7 s (bands at 396 k-points) and 9 s (bands at 960 k-points) on 16 vCPUs (AMD EPYC).", "BoltzTraP2, band interpolation and Boltzmann transport, 4 runs (6 atoms, 5 bands): from 11 s (396 irreducible k-points) to 25 s (960 irreducible k-points) on 4 vCPUs (AMD EPYC), summing to 67 s.", "Together these used 14 vCPU-minutes."]}}